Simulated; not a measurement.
{"formula": "InCrVCl6", "space_group": "P312", "property": "relaxed structure and formation energy", "method": {"name": "r²SCAN+U+rVV10 (U = 1 eV on Cr and 1 eV on V)", "program": "dft", "known_error": "On oxides and halides with a U in our tests, it missed measured formation enthalpies by 0.03 eV per atom and volumes by 2% on average. Its competing phases and elements may have used any of our builds. Put on one zero, their energies agreed within 0.13 meV per atom in nine of ten, but about one magnetic run in fifty ended in another state."}, "notes": ["A learned potential took the relaxation's first steps, and DFT finished it. No distortion of lower symmetry was looked for, except any that an order of spins or orbitals brings, so the crystal may be unstable against one.", "The hull is built from a list of measured and predicted phases of these elements, in the same method. Most of those were relaxed by a learned potential and then loosely by DFT, which in a few left the potential's cell as it was.", "The energies of the metals with a U, and of O₂, F₂ and Cl₂, each have a shift that is fitted to measured formation enthalpies.", "The formation energy is relative to fcc In, Cr's fitted energy, V's fitted energy and Cl₂'s fitted energy.", "Our list of phases has no other structure of this formula, so none was compared.", "In our tests on five chlorides and bromides, the gap in r²SCAN with a U was up to 1.5 eV too narrow.", "r²SCAN+U+rVV10 can choose the wrong magnetic order, or give one to a crystal that really has none."], "caution": "Some of these results are doubtful; see the notes after them.", "structure": {"cell": {"a": 6.261, "c": 6.93}, "sites": [["In", "1a", 0, 0, 0], ["Cr", "1d", "1/3", "2/3", 0.5], ["V", "1f", "2/3", "1/3", 0.5], ["Cl", "6l", 0.0132, 0.3692, 0.6968]], "relaxed_in": "r²SCAN+U+rVV10 (U = 1 eV on Cr and 1 eV on V)", "before_relaxation": {"source": "a calculated one from the Alexandria database", "space_group": "P312", "cell": {"a": 6.326, "c": 7.071}, "sites": [["In", "1a", 0, 0, 0], ["Cr", "1d", "1/3", "2/3", 0.5], ["V", "1f", "2/3", "1/3", 0.5], ["Cl", "6l", 0.0041, 0.3684, 0.6919]]}}, "values": {"formation_energy_eV_per_atom": -1.361, "energy_above_hull_meV_per_atom": 43, "band_gap_eV": 0.68, "gap_is_direct": false, "least_direct_gap_eV": 0.88, "density_g_per_cm3": 3.04, "volume_Å3_per_atom": 26.14, "magnetic_order": "ferromagnetic", "kind_of_order_is_decided_in_this_method": false, "net_moment_μB_per_formula_unit": 6.0, "dimensions_of_bonding": 3, "is_polar": false, "nearest_neighbours_Å": {"Cr–Cl": 2.37, "V–Cl": 2.48, "In–Cl": 3.09}, "neighbours": {"In": "6 Cl at 3.09 Å [InCl₆ octahedron, angles 79 to 103°]", "Cr": "6 Cl at 2.37 Å [CrCl₆ octahedron, angles 86 to 94°]", "V": "6 Cl at 2.48 Å [VCl₆ octahedron, angles 81 to 94°]", "Cl": "1 Cr at 2.37 Å, 1 V at 2.48 Å (Cr–Cl–V 96°) and 1 In at 3.09 Å"}, "shortest_distances_of_other_pairs_Å": {"Cr–V": 3.61}, "lowest_mixture_of_other_formulas": [{"formula": "CrCl2", "space_group": "Pnnm", "share_of_atoms": 0.333, "formation_energy_eV_per_atom": -1.346, "structure_is_from": "the Materials Project"}, {"formula": "VCl2", "space_group": "P-3m1", "share_of_atoms": 0.333, "formation_energy_eV_per_atom": -1.623, "structure_is_from": "the Materials Project"}, {"formula": "InCl3", "space_group": "C2/m", "share_of_atoms": 0.185, "formation_energy_eV_per_atom": -1.377, "structure_is_by_analogy": true}, {"formula": "In7Cl9", "space_group": "Pa-3", "share_of_atoms": 0.148, "formation_energy_eV_per_atom": -1.074, "structure_is_from": "the Materials Project"}], "energy_above_that_mixture_meV_per_atom": 43}, "notes_on_the_results": {"notes": ["Through its 6 Cl, In shares corners with 6 Cr and 6 V. Through its 6 Cl, Cr shares edges with 3 V, and corners with 6 In. Through its 6 Cl, V shares edges with 3 Cr, and corners with 6 In.", "The magnetic order is undecided, since the lowest states are too close to rank with confidence.", "The gap depends on the order: in r²SCAN+U+rVV10 and on the same k-points, another state, with opposed spins and no net moment, has a gap that is 0.28 eV wider.", "Occupations of the d shells' natural orbitals, out of 1 for each spin, with U = 1 eV on Cr and 1 eV on V: Cr, majority 0.99 × 2, 0.98, 0.40 × 2 and minority 0.24 × 2, 0.08 × 2, 0.07; V, majority 0.97 × 3, 0.17 × 2 and minority 0.13 × 2, 0.04 × 2, 0.03.", "The band gap is indirect, from a point near k = (0.33, 0.33, 0.11) to a point near k = (0.67, −0.33, 0.34). Both edges of the gap belong to the majority spin. The least direct gap within one spin lies at a point near k = (0.24, 0.24, 0.09). Here k is in the reciprocal axes of the conventional cell."]}, "run_times": {"relaxation_and_ground_state": ["The learned potential PET-OMat, first guess at the structure, which DFT may not use (9 atoms): 9 s on 4 vCPUs (AMD EPYC).", "r²SCAN+U+rVV10 single point, 7 runs: from 17 s (9 atoms, 4×4×4 k-mesh, light settings) to 49 s (9 atoms, 192 k-points, spin-polarised) on 4 vCPUs (Intel Xeon), summing to 3.2 min.", "r²SCAN+U+rVV10 single point, 5 runs (spin-polarised, light settings): from 11 s (18 atoms, 32 k-points) to 27 s (36 atoms, 16 k-points) on 16 vCPUs (Intel Xeon), summing to 80 s.", "r²SCAN+U+rVV10 relaxation, 3 runs (spin-polarised): from 14 s (9 atoms, 81 k-points, 7 steps) to 25 s (18 atoms, 96 k-points, 2 steps) on 16 vCPUs (Intel Xeon), summing to 57 s.", "r²SCAN+U+rVV10 single point with band energies, 2 runs (9 atoms, 192 k-points, spin-polarised): 19 s (bands at 24 k-points) and 29 s (bands at 97 k-points) on 16 vCPUs (Intel Xeon).", "Together these used 63 vCPU-minutes."]}}